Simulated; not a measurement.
{"formula": "TlCrS2", "space_group": "P2_1/m", "property": "band gap", "method": {"name": "HSE06, without phonons or spin–orbit coupling, but for the values that name the coupling", "program": "dft", "known_error": "In our tests on 44 magnetic insulators of 3d metals, HSE06 missed the measured gap, mostly an edge of absorption, by 0.7 eV on average, and was usually too wide."}, "notes": ["Whether the gap is direct is judged in the zone of the magnetic cell, which is twice as large as the crystal's primitive cell and folds its bands.", "HSE06 can open a false gap in a magnetic chalcogenide, pnictide or intermetallic compound of V, Cr, Fe, Co or Ni that is really a metal, or make a real gap far too wide: in one of our tests three times the measured one.", "That is with the moments along c, and is only an estimate, since a magnet's band edges may be other states in the two methods.", "The remaining notes are on the crystal's structure and ground state.", "r²SCAN can choose the wrong magnetic order, or give one to a crystal that really has none."], "caution": "The crystal's structure or ground state is in some doubt; see the notes after the results.", "structure": {"cell": {"a": 6.061, "b": 3.582, "c": 7.929, "beta": 90.94}, "sites": [["Tl", "2e", 0.2439, 0.25, 0.4306], ["Cr", "2e", 0.2622, 0.25, 0.9915], ["S", "2e", 0.5869, 0.25, 0.1733], ["S", "2e", 0.9089, 0.25, 0.8447]], "relaxed_in": "r²SCAN", "starting_structure": "a guess, made by putting other elements into another crystal's structure, and relaxing or resizing it with learned potentials"}, "values": {"band_gap_eV": 1.1, "gap_type": "indirect", "least_direct_gap_eV": 1.22, "band_gap_with_spin_orbit_eV": 1.06}, "ground_state": {"method": "r²SCAN", "program": "dft", "energy_above_hull_meV_per_atom": 8, "band_gap_eV": 0.71, "band_gap_with_spin_orbit_eV": 0.67, "magnetic_order": "antiferromagnetic"}, "notes_on_the_results": {"notes": ["The gap with spin–orbit coupling is HSE06's, less the 0.04 eV that the coupling takes from the gap in r²SCAN on this structure.", "The remaining notes are on the crystal's structure and ground state.", "The crystal's relaxation began in space group P-3m1 with 4 atoms in the primitive cell, and didn't keep that symmetry.", "Against the structure on which the magnetic orders were first compared, the lowest one's relaxation strains the crystal by up to 1.6% and shifts atoms by up to 0.55 Å."]}, "run_times": {"this_property": ["HSE06 single point with band energies (16 atoms, 30 k-points, bands at 8 k-points, spin-polarised): 80 s on 16 vCPUs (Intel Xeon).", "PBEsol+U single point (16 atoms, 8 k-points, spin-polarised): 12 s on 4 vCPUs (Intel Xeon).", "HSE06 single point (16 atoms, 30 k-points, spin-polarised): 56 s on 16 vCPUs (Intel Xeon).", "Together these used 37 vCPU-minutes."]}}